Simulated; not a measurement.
{"formula": "Mg3Al", "space_group": "Pm-3m", "property": "electric field gradients and quadrupole couplings", "method": {"name": "r²SCAN", "program": "dft", "known_error": "In our tests on 74 crystals, 83 quadrupole couplings of various elements lay typically 10% from the measured ones, and within 25% four times in five, though small ones can be far off."}, "notes": ["The gradients are for atoms at rest. Vzz is the tensor's principal value of largest size. A coupling is the size of eQVzz/h, for the isotope's tabulated quadrupole moment Q (Stone, IAEA, INDC(NDS)-0833, 2021)."], "caution": "Some of these results are doubtful; see the notes after them.", "values": {"sites": {"Mg": {"Vzz_1e21_V_per_m2": -0.01}, "Al": {"Vzz_1e21_V_per_m2": 0.0}}}, "structure": {"cell": {"a": 4.355}, "sites": [["Mg", "3c", 0, 0.5, 0.5], ["Al", "1a", 0, 0, 0]], "relaxed_in": "r²SCAN", "starting_structure": "a calculated one from the Materials Project"}, "ground_state": {"method": "r²SCAN", "program": "dft", "energy_above_hull_meV_per_atom": 24, "magnetic_order": "none"}, "notes_on_the_results": {"notes": ["At Mg, a coarser mesh of k-points changes the gradient by 62%.", "Among the atoms of Mg, Vzz lies along 3 different directions.", "At Mg the asymmetry comes out as 0.00, with Vzz along ⟨100⟩, and 25Mg's coupling and highest NQR line as 0.052 and 0.016 MHz. Only Vzz is given as a value, and it shows only that the gradient is near zero, since in a metal so small a one may be mostly the k-mesh's noise.", "The remaining notes are on the crystal's structure and ground state.", "Another structure of this formula, one from the Materials Project in space group P6_3/mmc, lies 5 meV per atom below the crystal."]}, "run_times": {"this_property": ["r²SCAN single point with electric field gradients, 2 runs (4 atoms): 5 s (4,394 k-points) and 9 s (11,664 k-points) on 4 vCPUs (AMD EPYC)."]}}